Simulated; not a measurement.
{"formula": "ZrTiNi2", "space_group": "R-3m", "property": "optical response and colour of a metal", "method": {"name": "r²SCAN", "program": "dft", "known_error": "In our tests on 21 metals, its reflectance near 633 nm missed the measured one by 4 percentage points in the median, but by 19 to 28 in copper, TiN and AuAl₂, and in an earlier test by 38 in VN."}, "notes": ["The spectrum is that of independent particles, without local fields or spin–orbit coupling. The free electrons' damping isn't calculated, but taken as 0.1 eV. The transitions between bands are smeared by 0.1 eV, and their lifetimes, which would smooth peaks and dips, are left out.", "A reflectance is a flat surface's at normal incidence, and the colour is that of its mirror reflection in daylight. They and ε are means over polarisations. The film is free-standing and has that mean ε, and the sunlight is AM1.5G. The sphere is far smaller than the wavelength, and a value for a range is a mean over photon energy. The dip is the lowest clear local minimum from 390 to 750 nm, and its place is only rough.", "The lowest plasmon is taken as the first energy at which ε₁ rises through zero with an ε₂ under 2, or under 5 if that zero is sharp. The strongest peak of energy loss can lie far higher. Over 8 eV ε₁ often grazes zero, so the plasmon can be many eV wide, and another zero could have counted. Its energy hasn't been tested against measurement."], "structure": {"cell": {"a": 4.151, "c": 12.334}, "sites": [["Zr", "3a", 0, 0, 0], ["Ti", "3b", 0, 0, 0.5], ["Ni", "6c", 0, 0, 0.2145]], "relaxed_in": "r²SCAN", "starting_structure": "a calculated one from the Alexandria database"}, "values": {"unscreened_plasma_energy_of_free_electrons_eV": 2.89, "least_unscreened_plasma_energy_over_polarisations_eV": 2.69, "polarisation_of_plasmon_and_onset": "none, as they are those of the mean ε", "lowest_plasmon_eV": 15.11, "interband_onset_eV": null, "reflectance_percent": {"450 nm": 46, "550 nm": 52, "633 nm": 54, "650 nm": 54}, "permittivity_at_633_nm": {"ε1": 2.1, "ε2": 23}, "dip_in_reflectance": {"wavelength_nm": 420, "reflectance_percent": 45}, "interband_ε2": {"0.5 eV": 73, "0.75 eV": 54, "1 eV": 30, "1.25 eV": 34, "1.5 eV": 28, "2 eV": 23, "3 eV": 15, "5 eV": 9.3}, "colour_CIELAB": {"L*": 78, "a*": -1, "b*": 6, "C*": 6}, "sunlight_absorbed_by_an_opaque_piece_percent": 44, "daylight_through_a_10_nm_film_percent": 22, "width_of_hyperbolic_range_eV": 0.0, "absorption_of_a_small_sphere_in_water_um2_per_um3": {"400 to 700 nm": 13, "700 to 1350 nm": 4.8}, "mean_interband_ε2_from_800_to_2500_nm": 41}, "ground_state": {"method": "r²SCAN", "program": "dft", "energy_above_hull_meV_per_atom": 57, "magnetic_order": "none"}, "notes_on_the_results": {"notes": ["The free electrons' plasma energy is 2.89 eV (3.0 across c and 2.7 along c). The mean ε₁ first rises through zero at 0.38 eV, but with an ε₂ of 95 that is too damped to count as a plasmon. The lowest zero that is sharp, or has little loss, is the plasmon at 15.11 eV.", "Up to 8 eV, the mean ε₂ of the transitions between bands has a local peak of 19 at 3.5 eV. It is already over 1 at 0.3 eV, the lowest energy that is looked at, so no onset is given. A clear window, in which it stays under 1 just above the plasmon, is looked for only where the plasmon lies under 5 eV.", "At 633 nm, depending on the polarisation, it reflects 54% across c and 56% along c, a contrast of 2 points.", "The absorption of a small sphere of it in water has no strong, clear peak between 0.5 and 5 eV, but rises to 57 μm² per μm³ by 5 eV. The sphere's plasmon needs ε₁ near −3.5 and a small ε₂.", "From 0.38 eV to 1.06 eV, ε₁ is negative for one polarisation and positive for another, and that is the widest of several such stretches. But to count as hyperbolic it has to be larger in size than ε₂ in both, and no such range is 0.05 eV wide. Within that stretch it comes nearest at 0.92 eV, where ε is −10 + 35i across c and 9.6 + 33i along c.", "The remaining notes are on the crystal's structure and ground state.", "Another structure of this formula, one from Alexandria in space group P2_1/m, lies 51 meV per atom below the crystal."]}, "run_times": {"this_property": ["r²SCAN single point with independent-particle optics (4 atoms, 11×11×11 k-mesh, 71 bands, k·p interpolation between the k-points): 2.1 min on 4 vCPUs (Intel Xeon)."]}}